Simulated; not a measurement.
{"formula": "ScCrB4", "space_group": "Pbam", "property": "magnetic moments under pressure", "method": {"name": "r²SCAN, from cells of slightly less and more volume with the shape and atoms relaxed, at 0 K", "program": "dft", "known_error": "In our tests of r²SCAN on three strongly magnetic metals, the net moment's fall with pressure was within 12% of the measured one in two of them, but three times too small in YFe₂, and in 29 crystals whose d ln m/d ln V was 1 or more, another meta-GGA found no magnetic order in half, and typically differed by a factor of two in the rest."}, "notes": ["The remaining notes are on the crystal's structure and ground state.", "r²SCAN can give a metal moments that are too large, or that the real one lacks, and can choose the wrong order."], "structure": {"cell": {"a": 5.806, "b": 11.205, "c": 3.312}, "sites": [["Sc", "4g", 0.1259, 0.1507, 0], ["Cr", "4g", 0.1289, 0.4166, 0], ["B", "4h", 0.0217, 0.6944, 0.5], ["B", "4h", 0.1158, 0.5487, 0.5], ["B", "4h", 0.1334, 0.9682, 0.5], ["B", "4h", 0.2111, 0.8141, 0.5]], "relaxed_in": "r²SCAN", "starting_structure": "a calculated one from the Open Quantum Materials Database"}, "values": {"log_moment_slope_with_log_volume": 2.48, "hydrostatic_bulk_modulus_GPa": 215}, "ground_state": {"method": "r²SCAN", "program": "dft", "energy_above_hull_meV_per_atom": 0, "magnetic_order": "antiferromagnetic"}, "notes_on_the_results": {"notes": ["With 2% less and more volume (steps of 0.02 in ln V), and the shape and atoms relaxed, in the same magnetic order, the pressure changes by +4.48 and −4.13 GPa, which is a bulk modulus of 215 GPa. Each 1% of volume changes a by 0.30%, b by 0.29% and c by 0.41%.", "The integral of the spin density's size, which is 0.32 μB per atom, changes by −4.93% when squeezed and by +4.97% when stretched, so d ln m/d ln V is 2.48."]}, "run_times": {"this_property": ["r²SCAN relaxation in a fixed cell, 6 runs (24 atoms, 396 k-points, spin-polarised): from 58 s (2 steps) to 2.4 min (4 steps) on 16 vCPUs, summing to 8.2 min."]}}